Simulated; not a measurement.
{"series": "On LaF₃(0001), ZnL₂ hands one L to one La atom, and leaves with one of the surface's halogen atoms", "what_changes": "the ligand L", "about": "These values are gathered from the members' own records, and the series may have further members that aren't given here. A pair of members is compared in the methods that have both. The methods disagree on it if two put it in opposite orders, each by more than any stated margin, and it's otherwise too close to tell if one is within that margin. Signs are counted likewise. A percentage is null where the mean size is within the margin. Agreement between methods doesn't show that they're right.", "quantities": [{"quantity": "the barrier from the lowest earlier minimum on the surface to the saddle, in eV", "methods_and_checks": ["A model of a step in thermal atomic layer etching. Materials and reagents are varied systematically, so this pair needn't be a known or workable etch. A star marks what is bound to the surface. Each gas is the one written molecule, though some would condense or form dimers, as those of Al and Ga do strongly. Plane-wave PAW DFT on slabs in the DFT code, with no zero-point terms. A learned potential proposed the structures, r²SCAN+rVV10 converged them, and any other method is a single point on those. This sort missed our check against the temperatures at which chlorosilanes begin to exchange Cl for F on fluoride powders, which tests only an order. Over 14 cases, the path's highest point over the free reagent in r²SCAN+rVV10 put 16 of 22 like pairs (73%) in the measured order, where the mark was 75% and chance gives 50%. No other reagent or sort of surface was tested. Si(CH₃)₄, which doesn't react, lay above SiCl₄ on 5 of the 5 fluorides that have both values, where the mark was 5 of 6. No single step's measured barrier was found. RPBE has no dispersion term, so can put a state that dispersion binds, as it does a large adsorbed molecule, far too high. The methods' agreement is therefore also counted without it. A search with twice the effort and another seed led DFT to a highest saddle or a product over 0.1 eV lower in 8 of 28 repeated cases (by up to 1.19 eV), and to another sort of outcome in 3. On bare oxides alone, it found a lower one in 4 of 7. "], "members": [{"member": "CH₃", "note": "F* + Zn(CH₃)₂ → CH₃* + ZnF(CH₃). Zn goes to a bridging F that isn't bonded to that La atom. In r²SCAN+rVV10 this path's own products lie 0.7 eV above the saddle. Once the gas had left, the ligand moved to another atom.", "r²SCAN+rVV10": 1.96, "HSE06-D3(BJ)": 1.93, "rev-vdW-DF2": 1.86, "RPBE": 1.57, "ωB97M-V": 2.03}, {"member": "C₂H₅", "note": "F* + Zn(C₂H₅)₂ → C₂H₅* + ZnF(C₂H₅). Zn goes to a bridging F that isn't bonded to that La atom. In r²SCAN+rVV10 this path's own products lie 0.8 eV above the saddle. Its own record lists a doubt. It counts from the gas bound at another site.", "r²SCAN+rVV10": 1.76, "HSE06-D3(BJ)": 1.75, "rev-vdW-DF2": 1.67, "RPBE": 1.49, "ωB97M-V": 1.86}, {"member": "acac", "note": "F* + Zn(acac)₂ → acac* + ZnF(acac). acac is acetylacetonate. Zn goes to a bridging F of the same La atom. The Zn–F bond is already made at the path's start, and its forming may have a barrier. In r²SCAN+rVV10 this path's own products lie 1.7 eV above the saddle.", "r²SCAN+rVV10": 1.04, "HSE06-D3(BJ)": 1.03, "rev-vdW-DF2": 0.97, "RPBE": 1.1, "ωB97M-V": 1.04}], "agreement": {"margin": 0.03, "all methods but RPBE": {"on_each_member's_sign": {"agree": 3, "disagree": 0}, "on_each_pair's_order": {"agree": 3, "disagree": 0}}, "all methods": {"on_each_member's_sign": {"agree": 3, "disagree": 0}, "on_each_pair's_order": {"agree": 3, "disagree": 0}}, "HSE06-D3(BJ) against r²SCAN+rVV10": {"on_each_member's_sign": {"agree": 3, "disagree": 0}, "on_each_pair's_order": {"agree": 3, "disagree": 0}, "mean_difference": -0.0167, "mean_absolute_difference_as_percent_of_the_mean_size": 1.1, "mean_absolute_difference_in_changes_between_members_as_percent_of_their_mean_size": 2.2}, "rev-vdW-DF2 against r²SCAN+rVV10": {"on_each_member's_sign": {"agree": 3, "disagree": 0}, "on_each_pair's_order": {"agree": 3, "disagree": 0}, "mean_difference": -0.0867, "mean_absolute_difference_as_percent_of_the_mean_size": 5.5, "mean_absolute_difference_in_changes_between_members_as_percent_of_their_mean_size": 3.3}, "ωB97M-V against r²SCAN+rVV10": {"on_each_member's_sign": {"agree": 3, "disagree": 0}, "on_each_pair's_order": {"agree": 3, "disagree": 0}, "mean_difference": 0.0567, "mean_absolute_difference_as_percent_of_the_mean_size": 3.6, "mean_absolute_difference_in_changes_between_members_as_percent_of_their_mean_size": 10.9}, "RPBE against r²SCAN+rVV10": {"on_each_member's_sign": {"agree": 3, "disagree": 0}, "on_each_pair's_order": {"agree": 3, "disagree": 0}, "mean_difference": -0.2, "mean_absolute_difference_as_percent_of_the_mean_size": 15.1, "mean_absolute_difference_in_changes_between_members_as_percent_of_their_mean_size": 48.9}}}, {"quantity": "the largest rise on the whole way from the reactants to the products, any desorption included, in eV", "methods_and_checks": ["A model of a step in thermal atomic layer etching. Materials and reagents are varied systematically, so this pair needn't be a known or workable etch. A star marks what is bound to the surface. Each gas is the one written molecule, though some would condense or form dimers, as those of Al and Ga do strongly. Plane-wave PAW DFT on slabs in the DFT code, with no zero-point terms. A learned potential proposed the structures, r²SCAN+rVV10 converged them, and any other method is a single point on those. This sort missed our check against the temperatures at which chlorosilanes begin to exchange Cl for F on fluoride powders, which tests only an order. Over 14 cases, the path's highest point over the free reagent in r²SCAN+rVV10 put 16 of 22 like pairs (73%) in the measured order, where the mark was 75% and chance gives 50%. No other reagent or sort of surface was tested. Si(CH₃)₄, which doesn't react, lay above SiCl₄ on 5 of the 5 fluorides that have both values, where the mark was 5 of 6. No single step's measured barrier was found. RPBE has no dispersion term, so can put a state that dispersion binds, as it does a large adsorbed molecule, far too high. The methods' agreement is therefore also counted without it. A search with twice the effort and another seed led DFT to a highest saddle or a product over 0.1 eV lower in 8 of 28 repeated cases (by up to 1.19 eV), and to another sort of outcome in 3. On bare oxides alone, it found a lower one in 4 of 7. "], "members": [{"member": "CH₃", "note": "F* + Zn(CH₃)₂ → CH₃* + ZnF(CH₃). Zn goes to a bridging F that isn't bonded to that La atom. In r²SCAN+rVV10 this path's own products lie 0.7 eV above the saddle. Once the gas had left, the ligand moved to another atom.", "r²SCAN+rVV10": 2.63, "HSE06-D3(BJ)": 2.55, "rev-vdW-DF2": 2.29, "RPBE": 2.01, "ωB97M-V": 2.62}, {"member": "C₂H₅", "note": "F* + Zn(C₂H₅)₂ → C₂H₅* + ZnF(C₂H₅). Zn goes to a bridging F that isn't bonded to that La atom. In r²SCAN+rVV10 this path's own products lie 0.8 eV above the saddle. Its own record lists a doubt. It counts from the gas bound at another site.", "r²SCAN+rVV10": 2.59, "HSE06-D3(BJ)": 2.55, "rev-vdW-DF2": 2.28, "RPBE": 2.1, "ωB97M-V": 2.58}, {"member": "acac", "note": "F* + Zn(acac)₂ → acac* + ZnF(acac). acac is acetylacetonate. Zn goes to a bridging F of the same La atom. The Zn–F bond is already made at the path's start, and its forming may have a barrier. In r²SCAN+rVV10 this path's own products lie 1.7 eV above the saddle. It runs up to products 0.2 eV above their lowest form.", "r²SCAN+rVV10": 2.74, "HSE06-D3(BJ)": 2.72, "rev-vdW-DF2": 2.28, "RPBE": 1.56, "ωB97M-V": 2.7}], "agreement": {"margin": 0.03, "all methods but RPBE": {"on_each_member's_sign": {"agree": 3, "disagree": 0}, "on_each_pair's_order": {"agree": 0, "disagree": 0, "too_close_to_tell": 3}}, "all methods": {"on_each_member's_sign": {"agree": 3, "disagree": 0}, "on_each_pair's_order": {"agree": 0, "disagree": 3}}, "HSE06-D3(BJ) against r²SCAN+rVV10": {"on_each_member's_sign": {"agree": 3, "disagree": 0}, "on_each_pair's_order": {"agree": 2, "disagree": 0, "too_close_to_tell": 1}, "mean_difference": -0.0467, "mean_absolute_difference_as_percent_of_the_mean_size": 1.8, "mean_absolute_difference_in_changes_between_members_as_percent_of_their_mean_size": 40.0}, "rev-vdW-DF2 against r²SCAN+rVV10": {"on_each_member's_sign": {"agree": 3, "disagree": 0}, "on_each_pair's_order": {"agree": 0, "disagree": 0, "too_close_to_tell": 3}, "mean_difference": -0.37, "mean_absolute_difference_as_percent_of_the_mean_size": 13.9, "mean_absolute_difference_in_changes_between_members_as_percent_of_their_mean_size": 100.0}, "ωB97M-V against r²SCAN+rVV10": {"on_each_member's_sign": {"agree": 3, "disagree": 0}, "on_each_pair's_order": {"agree": 3, "disagree": 0}, "mean_difference": -0.02, "mean_absolute_difference_as_percent_of_the_mean_size": 0.8, "mean_absolute_difference_in_changes_between_members_as_percent_of_their_mean_size": 20.0}, "RPBE against r²SCAN+rVV10": {"on_each_member's_sign": {"agree": 3, "disagree": 0}, "on_each_pair's_order": {"agree": 0, "disagree": 3}, "mean_difference": -0.763, "mean_absolute_difference_as_percent_of_the_mean_size": 28.8, "mean_absolute_difference_in_changes_between_members_as_percent_of_their_mean_size": 460.0}}}, {"quantity": "the saddle's energy from the gas, in eV", "methods_and_checks": ["A model of a step in thermal atomic layer etching. Materials and reagents are varied systematically, so this pair needn't be a known or workable etch. A star marks what is bound to the surface. Each gas is the one written molecule, though some would condense or form dimers, as those of Al and Ga do strongly. Plane-wave PAW DFT on slabs in the DFT code, with no zero-point terms. A learned potential proposed the structures, r²SCAN+rVV10 converged them, and any other method is a single point on those. This sort missed our check against the temperatures at which chlorosilanes begin to exchange Cl for F on fluoride powders, which tests only an order. Over 14 cases, the path's highest point over the free reagent in r²SCAN+rVV10 put 16 of 22 like pairs (73%) in the measured order, where the mark was 75% and chance gives 50%. No other reagent or sort of surface was tested. Si(CH₃)₄, which doesn't react, lay above SiCl₄ on 5 of the 5 fluorides that have both values, where the mark was 5 of 6. No single step's measured barrier was found. RPBE has no dispersion term, so can put a state that dispersion binds, as it does a large adsorbed molecule, far too high. The methods' agreement is therefore also counted without it. A search with twice the effort and another seed led DFT to a highest saddle or a product over 0.1 eV lower in 8 of 28 repeated cases (by up to 1.19 eV), and to another sort of outcome in 3. On bare oxides alone, it found a lower one in 4 of 7. "], "members": [{"member": "CH₃", "note": "F* + Zn(CH₃)₂ → CH₃* + ZnF(CH₃). Zn goes to a bridging F that isn't bonded to that La atom. In r²SCAN+rVV10 this path's own products lie 0.7 eV above the saddle. Once the gas had left, the ligand moved to another atom.", "r²SCAN+rVV10": 1.19, "HSE06-D3(BJ)": 1.19, "rev-vdW-DF2": 1.4, "RPBE": 2.01, "ωB97M-V": 1.29}, {"member": "C₂H₅", "note": "F* + Zn(C₂H₅)₂ → C₂H₅* + ZnF(C₂H₅). Zn goes to a bridging F that isn't bonded to that La atom. In r²SCAN+rVV10 this path's own products lie 0.8 eV above the saddle. Its own record lists a doubt.", "r²SCAN+rVV10": 0.94, "HSE06-D3(BJ)": 0.91, "rev-vdW-DF2": 1.15, "RPBE": 1.96, "ωB97M-V": 1.06}, {"member": "acac", "note": "F* + Zn(acac)₂ → acac* + ZnF(acac). acac is acetylacetonate. Zn goes to a bridging F of the same La atom. The Zn–F bond is already made at the path's start, and its forming may have a barrier. In r²SCAN+rVV10 this path's own products lie 1.7 eV above the saddle.", "r²SCAN+rVV10": -0.96, "HSE06-D3(BJ)": -1.01, "rev-vdW-DF2": -0.58, "RPBE": 1.49, "ωB97M-V": -1.06}], "agreement": {"margin": 0.03, "all methods but RPBE": {"on_each_member's_sign": {"agree": 3, "disagree": 0}, "on_each_pair's_order": {"agree": 3, "disagree": 0}}, "all methods": {"on_each_member's_sign": {"agree": 2, "disagree": 1}, "on_each_pair's_order": {"agree": 3, "disagree": 0}}, "HSE06-D3(BJ) against r²SCAN+rVV10": {"on_each_member's_sign": {"agree": 3, "disagree": 0}, "on_each_pair's_order": {"agree": 3, "disagree": 0}, "mean_difference": -0.0267, "mean_absolute_difference_as_percent_of_the_mean_size": 2.6, "mean_absolute_difference_in_changes_between_members_as_percent_of_their_mean_size": 2.3}, "rev-vdW-DF2 against r²SCAN+rVV10": {"on_each_member's_sign": {"agree": 3, "disagree": 0}, "on_each_pair's_order": {"agree": 3, "disagree": 0}, "mean_difference": 0.267, "mean_absolute_difference_as_percent_of_the_mean_size": 25.9, "mean_absolute_difference_in_changes_between_members_as_percent_of_their_mean_size": 7.9}, "ωB97M-V against r²SCAN+rVV10": {"on_each_member's_sign": {"agree": 3, "disagree": 0}, "on_each_pair's_order": {"agree": 3, "disagree": 0}, "mean_difference": 0.04, "mean_absolute_difference_as_percent_of_the_mean_size": 10.4, "mean_absolute_difference_in_changes_between_members_as_percent_of_their_mean_size": 10.2}, "RPBE against r²SCAN+rVV10": {"on_each_member's_sign": {"agree": 2, "disagree": 1}, "on_each_pair's_order": {"agree": 3, "disagree": 0}, "mean_difference": 1.43, "mean_absolute_difference_as_percent_of_the_mean_size": 138.8, "mean_absolute_difference_in_changes_between_members_as_percent_of_their_mean_size": 75.8}}}, {"quantity": "the adsorption energy, in eV", "methods_and_checks": ["A model of a step in thermal atomic layer etching. Materials and reagents are varied systematically, so this pair needn't be a known or workable etch. A star marks what is bound to the surface. Each gas is the one written molecule, though some would condense or form dimers, as those of Al and Ga do strongly. Plane-wave PAW DFT on slabs in the DFT code, with no zero-point terms. A learned potential proposed the structures, r²SCAN+rVV10 converged them, and any other method is a single point on those. This sort missed our check against the temperatures at which chlorosilanes begin to exchange Cl for F on fluoride powders, which tests only an order. Over 14 cases, the path's highest point over the free reagent in r²SCAN+rVV10 put 16 of 22 like pairs (73%) in the measured order, where the mark was 75% and chance gives 50%. No other reagent or sort of surface was tested. Si(CH₃)₄, which doesn't react, lay above SiCl₄ on 5 of the 5 fluorides that have both values, where the mark was 5 of 6. No single step's measured barrier was found. RPBE has no dispersion term, so can put a state that dispersion binds, as it does a large adsorbed molecule, far too high. The methods' agreement is therefore also counted without it. A search with twice the effort and another seed led DFT to a highest saddle or a product over 0.1 eV lower in 8 of 28 repeated cases (by up to 1.19 eV), and to another sort of outcome in 3. On bare oxides alone, it found a lower one in 4 of 7. "], "members": [{"member": "CH₃", "note": "F* + Zn(CH₃)₂ → CH₃* + ZnF(CH₃). Once the gas had left, the ligand moved to another atom.", "r²SCAN+rVV10": -0.77, "HSE06-D3(BJ)": -0.74, "rev-vdW-DF2": -0.46, "RPBE": 0.45, "ωB97M-V": -0.74}, {"member": "C₂H₅", "note": "F* + Zn(C₂H₅)₂ → C₂H₅* + ZnF(C₂H₅). Its own record lists a doubt.", "r²SCAN+rVV10": -0.82, "HSE06-D3(BJ)": -0.84, "rev-vdW-DF2": -0.52, "RPBE": 0.47, "ωB97M-V": -0.8}, {"member": "acac", "note": "F* + Zn(acac)₂ → acac* + ZnF(acac). acac is acetylacetonate. The gas is bound as an adduct, by its Zn to the surface's F.", "r²SCAN+rVV10": -2.0, "HSE06-D3(BJ)": -2.04, "rev-vdW-DF2": -1.56, "RPBE": 0.39, "ωB97M-V": -2.1}], "agreement": {"margin": 0.03, "all methods but RPBE": {"on_each_member's_sign": {"agree": 3, "disagree": 0}, "on_each_pair's_order": {"agree": 3, "disagree": 0}}, "all methods": {"on_each_member's_sign": {"agree": 0, "disagree": 3}, "on_each_pair's_order": {"agree": 2, "disagree": 0, "too_close_to_tell": 1}}, "HSE06-D3(BJ) against r²SCAN+rVV10": {"on_each_member's_sign": {"agree": 3, "disagree": 0}, "on_each_pair's_order": {"agree": 3, "disagree": 0}, "mean_difference": -0.01, "mean_absolute_difference_as_percent_of_the_mean_size": 2.5, "mean_absolute_difference_in_changes_between_members_as_percent_of_their_mean_size": 5.7}, "rev-vdW-DF2 against r²SCAN+rVV10": {"on_each_member's_sign": {"agree": 3, "disagree": 0}, "on_each_pair's_order": {"agree": 3, "disagree": 0}, "mean_difference": 0.35, "mean_absolute_difference_as_percent_of_the_mean_size": 29.2, "mean_absolute_difference_in_changes_between_members_as_percent_of_their_mean_size": 11.4}, "ωB97M-V against r²SCAN+rVV10": {"on_each_member's_sign": {"agree": 3, "disagree": 0}, "on_each_pair's_order": {"agree": 3, "disagree": 0}, "mean_difference": -0.0167, "mean_absolute_difference_as_percent_of_the_mean_size": 4.2, "mean_absolute_difference_in_changes_between_members_as_percent_of_their_mean_size": 10.6}, "RPBE against r²SCAN+rVV10": {"on_each_member's_sign": {"agree": 0, "disagree": 3}, "on_each_pair's_order": {"agree": 2, "disagree": 0, "too_close_to_tell": 1}, "mean_difference": 1.63, "mean_absolute_difference_as_percent_of_the_mean_size": 136.5, "mean_absolute_difference_in_changes_between_members_as_percent_of_their_mean_size": 95.1}}}, {"quantity": "the reaction energy, in eV", "methods_and_checks": ["A model of a step in thermal atomic layer etching. Materials and reagents are varied systematically, so this pair needn't be a known or workable etch. A star marks what is bound to the surface. Each gas is the one written molecule, though some would condense or form dimers, as those of Al and Ga do strongly. Plane-wave PAW DFT on slabs in the DFT code, with no zero-point terms. A learned potential proposed the structures, r²SCAN+rVV10 converged them, and any other method is a single point on those. This sort missed our check against the temperatures at which chlorosilanes begin to exchange Cl for F on fluoride powders, which tests only an order. Over 14 cases, the path's highest point over the free reagent in r²SCAN+rVV10 put 16 of 22 like pairs (73%) in the measured order, where the mark was 75% and chance gives 50%. No other reagent or sort of surface was tested. Si(CH₃)₄, which doesn't react, lay above SiCl₄ on 5 of the 5 fluorides that have both values, where the mark was 5 of 6. No single step's measured barrier was found. RPBE has no dispersion term, so can put a state that dispersion binds, as it does a large adsorbed molecule, far too high. The methods' agreement is therefore also counted without it. A search with twice the effort and another seed led DFT to a highest saddle or a product over 0.1 eV lower in 8 of 28 repeated cases (by up to 1.19 eV), and to another sort of outcome in 3. On bare oxides alone, it found a lower one in 4 of 7. "], "members": [{"member": "CH₃", "note": "F* + Zn(CH₃)₂ → CH₃* + ZnF(CH₃). Once the gas had left, the ligand moved to another atom.", "r²SCAN+rVV10": 1.86, "HSE06-D3(BJ)": 1.81, "rev-vdW-DF2": 1.83, "RPBE": 1.96, "ωB97M-V": 1.87}, {"member": "C₂H₅", "note": "F* + Zn(C₂H₅)₂ → C₂H₅* + ZnF(C₂H₅). The surface after is in the lowest form that was found with the ligand on that atom, and not the path's own. Its own record lists a doubt.", "r²SCAN+rVV10": 1.68, "rev-vdW-DF2": 1.68, "RPBE": 2.01, "HSE06-D3(BJ)": 1.63, "ωB97M-V": 1.7}, {"member": "acac", "note": "F* + Zn(acac)₂ → acac* + ZnF(acac). acac is acetylacetonate. The surface after is in the lowest form that was found with the ligand on that atom, and not the path's own.", "r²SCAN+rVV10": 0.54, "rev-vdW-DF2": 0.47, "RPBE": 0.99, "HSE06-D3(BJ)": 0.39, "ωB97M-V": 0.44}], "agreement": {"margin": 0.03, "all methods but RPBE": {"on_each_member's_sign": {"agree": 3, "disagree": 0}, "on_each_pair's_order": {"agree": 3, "disagree": 0}}, "all methods": {"on_each_member's_sign": {"agree": 3, "disagree": 0}, "on_each_pair's_order": {"agree": 2, "disagree": 1}}, "HSE06-D3(BJ) against r²SCAN+rVV10": {"on_each_member's_sign": {"agree": 3, "disagree": 0}, "on_each_pair's_order": {"agree": 3, "disagree": 0}, "mean_difference": -0.0833, "mean_absolute_difference_as_percent_of_the_mean_size": 6.1, "mean_absolute_difference_in_changes_between_members_as_percent_of_their_mean_size": 7.6}, "rev-vdW-DF2 against r²SCAN+rVV10": {"on_each_member's_sign": {"agree": 3, "disagree": 0}, "on_each_pair's_order": {"agree": 3, "disagree": 0}, "mean_difference": -0.0333, "mean_absolute_difference_as_percent_of_the_mean_size": 2.5, "mean_absolute_difference_in_changes_between_members_as_percent_of_their_mean_size": 5.3}, "ωB97M-V against r²SCAN+rVV10": {"on_each_member's_sign": {"agree": 3, "disagree": 0}, "on_each_pair's_order": {"agree": 3, "disagree": 0}, "mean_difference": -0.0233, "mean_absolute_difference_as_percent_of_the_mean_size": 3.2, "mean_absolute_difference_in_changes_between_members_as_percent_of_their_mean_size": 9.1}, "RPBE against r²SCAN+rVV10": {"on_each_member's_sign": {"agree": 3, "disagree": 0}, "on_each_pair's_order": {"agree": 2, "disagree": 1}, "mean_difference": 0.293, "mean_absolute_difference_as_percent_of_the_mean_size": 21.6, "mean_absolute_difference_in_changes_between_members_as_percent_of_their_mean_size": 26.5}}}]}